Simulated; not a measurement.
{"formula": "InPS4", "space_group": "I-4", "property": "the gap and the moments in HISS, a hybrid with two range separations", "method": {"name": "a middle-range hybrid, starting from the crystal as relaxed in r²SCAN", "program": "dft", "run_in": "HISS", "in_general": "HISS has exact exchange only at middle range (Lucero et al., 2012). Spin–orbit coupling and zero-point motion are left out. Allowing for those, in our tests it usually beat HSE06 in main-group semiconductors above 1.5 eV (tetrahedral ones mostly within 0.3), copper and silver halides, and wide-gap ionic crystals, though there it stays too narrow. Narrower gaps were too wide, and transition-metal oxides' by up to 3 eV. The DFT code gives the levels and the moments, and our own scripts find the band edges among them.", "caveats": ["The authors of HISS fitted its three parameters partly to the band gaps of a small set of solids, and this crystal may have been among them."]}, "notes": ["The DFT code calculated the crystal as relaxed in r²SCAN, with no atom moved, in HISS, which has exact exchange only at middle range, on PBE: at most 36%, where two electrons are 0.8 Å apart, and none where they meet or are far apart."], "values": {"band_gap_by_HISS_in_eV": 4.01, "excess_of_the_least_direct_gap_over_the_band_gap_by_HISS_in_eV": 0.13}, "structure": {"cell": {"a": 5.757, "c": 9.043}, "sites": [["In", "2a", 0, 0, 0], ["P", "2c", 0, 0.5, 0.25], ["S", "8g", 0.1953, 0.2688, 0.3693]], "relaxed_in": "r²SCAN", "starting_structure": "a measured one from the Crystallography Open Database"}, "notes_on_the_results": {"notes": ["Band gap (HISS): 4.01 eV, indirect, from the zone-boundary point k = (0.5, 0.5, 0) to Γ. The least direct gap is 4.15 eV, at the zone-boundary point k = (0.5, 0.5, 0). r²SCAN's own gap is 2.87 eV, and its least direct gap is 2.93 eV. Here k is in the reciprocal axes of the conventional cell."]}, "run_times": {"this_calculation": ["HISS single point with band energies (6 atoms, 4×4×4 k-mesh, bands at 1 k-point): 23 s on 16 vCPUs (Intel Xeon)."]}}